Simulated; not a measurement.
{"formula": "InGeTe", "space_group": "R-3m", "property": "orbital make-up of the electronic states", "method": {"name": "r²SCAN+rVV10, with Löwdin's projections of the states", "program": "our DFT code", "known_error": "In our tests on 61 crystals, our DFT code and VASP agreed within 0.05 eV on a centre and 1 point on a share nine times in ten, but another choice of orbitals often changes a share by 10 to 60% of itself, and typically moves a centre by 0.1 eV, or by 0.3 for an early metal's d and 0.7 for a metal's p."}, "notes": ["Our DFT code projects the states on free atoms' orbitals, made orthogonal by Löwdin's method, and our own script averages over energy, so counts and shares are approximate.", "A shell's centre is the mean energy of the middle 80% of its filled states, over all its element's atoms, and its marks are the means around their 10% and 90% points. Its count includes its share of the bonds, so a formally empty shell has one too.", "Energies are from the Fermi level, and states are counted down to −17 eV. A shell may have gaps between its marks, so its centre is a mean and needn't be a level. Weight in a distant band can pull a mark far out, and the centre too.", "Densities of states are of both spins, and are converged to about 5%, except beside narrow peaks and in dips. Those at the Fermi level are averaged over about 0.1 eV, so beside a steep edge they take in its tail.", "The rest of the states lies in shells that aren't named, such as most elements' outer s, or in no orbital, as between the atoms.", "These states are calculated without spin–orbit coupling, which would split In 5p and Te 5p."], "caution": "The crystal's structure or ground state is in some doubt; see the notes after the results.", "structure": {"cell": {"a": 4.185, "c": 36.903}, "sites": [["In", "6c", 0, 0, 0.2481], ["Ge", "6c", 0, 0, 0.1771], ["Te", "6c", 0, 0, 0.3794]], "relaxed_in": "r²SCAN+rVV10", "starting_structure": "a calculated one from the Alexandria database"}, "values": {"filled_shells": {"In 5s": {"electrons_per_atom": 1.1, "centre_eV": -6.18, "lower_mark_eV": -11.1, "upper_mark_eV": -3.1}, "In 5p": {"electrons_per_atom": 1.8, "centre_eV": null, "lower_mark_eV": null, "upper_mark_eV": -1.6}, "Ge 4s": {"electrons_per_atom": 1.3, "centre_eV": -9.03, "lower_mark_eV": -11.3, "upper_mark_eV": -5.2}, "Ge 4p": {"electrons_per_atom": 2.7, "centre_eV": -3.36, "lower_mark_eV": null, "upper_mark_eV": -1.4}, "Te 5s": {"electrons_per_atom": 1.7, "centre_eV": -11.3, "lower_mark_eV": -12.5, "upper_mark_eV": -7.0}, "Te 5p": {"electrons_per_atom": 4.3, "centre_eV": -2.85, "lower_mark_eV": -5.7, "upper_mark_eV": -1.3}}, "states_at_the_fermi_level_per_eV_per_atom": 0.013, "mean_states_per_eV_per_atom_in_ranges_from_the_fermi_level": {"−1.5 to 0 eV": 0.24, "−0.3 to 0 eV": 0.033, "0 to 0.3 eV": 0.008, "0 to 1.5 eV": 0.19}, "shares_at_the_fermi_level_percent": {"Te 5p": 42, "Ge 4p": 31, "In 5p": 12, "Ge 4s": 6, "In 5s": 4, "Te 5s": 1, "the rest": 2}, "states_at_the_fermi_level_per_eV_per_atom_of_its_element": {"In 5s": 0.002, "In 5p": 0.005, "Ge 4s": 0.003, "Ge 4p": 0.012, "Te 5s": 0.001, "Te 5p": 0.017}}, "ground_state": {"method": "r²SCAN+rVV10", "program": "our DFT code", "energy_above_hull_meV_per_atom": 38, "magnetic_order": "none"}, "notes_on_the_results": {"notes": ["Part of In 5p lies far down, among the s bands, which pull its lower mark down to −11.5 eV, and can pull its centre too, which comes out at −4.61 eV, so neither is given as a value.", "Part of Ge 4p lies far down, among the s bands, which pull its lower mark down to −8.3 eV, so that isn't given as a value.", "Within 1.5 eV of the Fermi level the density of states, per eV and atom and averaged over about 0.1 eV, is highest (0.68) at the lower end of that range. Within 1.5 eV of the Fermi level it is lowest (0.006) at +0.10 eV.", "The remaining notes are on the crystal's structure and ground state.", "The ground state's bands, in r²SCAN+rVV10, touch or overlap only slightly, and that functional can close a real gap."]}, "run_times": {"this_property": ["Our DFT code, r²SCAN+rVV10 single point with density of states (6 atoms, 8×8×8 k-mesh, 18×18×18 k-mesh for the density of states): 20 s on 16 vCPUs (AMD EPYC)."]}}